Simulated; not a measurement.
{"formula": "AuSbO3", "space_group": "C2/m", "property": "shifts of the vibrations at Γ with pressure", "method": {"name": "harmonic modes at Γ, from force constants by perturbation theory in r²SCAN, in cells with 2% less and more volume, with the shape and atoms relaxed", "program": "The DFT code, with our own scripts for the modes and their slopes", "known_error": "In our only test on a metal, Sb, the slope was nearly twice the measured one, while in 14 insulators without moments, half of 62 measured slopes, all under 10 cm⁻¹ per GPa, were met within 0.4."}, "notes": ["A Grüneisen parameter is −d ln ν/d ln V, and a slope is that times the frequency over the bulk modulus, both at zero pressure and 0 K.", "In our tests, two codes' Grüneisen parameters differed by up to 0.15 for lines above 170 cm⁻¹, and mostly by up to 0.4 for those from 90 to 150, and none under 90 was compared. For a line near 90 cm⁻¹ that pressure softens fast, they were −5.9 and −4.4.", "In our tests on 20 non-magnetic metals in r²SCAN, 1.5 times the k-points along each axis changed the highest line's Grüneisen parameter by 3% or less in 18, and by 10 and 14% in the other two.", "The cell's angles change too, so the axes' changes needn't add up to the volume's.", "The k-points can move a metal's low modes far: in our tests a denser mesh raised one by half in one metal, and made a large imaginary one real in another.", "The values leave out spin–orbit coupling."], "caution": "Some of these results are doubtful; see the notes after them.", "structure": {"cell": {"a": 5.394, "b": 9.218, "c": 6.471, "beta": 105.76}, "sites": [["Au", "4g", 0, 0.1813, 0], ["Sb", "4h", 0, 0.34, 0.5], ["O", "4i", 0.4458, 0, 0.6832], ["O", "8j", 0.1294, 0.1893, 0.329]], "relaxed_in": "r²SCAN", "starting_structure": "a calculated one from the Open Quantum Materials Database"}, "values": {"highest_mode_slope_cm-1_per_GPa": 8.1, "highest_mode_gruneisen_parameter": 0.84, "least_gruneisen_parameter_of_modes_from_50_cm-1": -1.4, "modes": [{"frequency_cm-1": 60, "symmetry": "Ag", "allowed_in": "Raman", "gruneisen_parameter": 2.1, "slope_cm-1_per_GPa": 1.7, "kinetic_energy_and_motion": "Au 100%"}, {"frequency_cm-1": 88, "symmetry": "Au", "allowed_in": "infrared", "gruneisen_parameter": -0.3, "slope_cm-1_per_GPa": -0.4, "kinetic_energy_and_motion": "Au 46%, Sb 42%"}, {"frequency_cm-1": 90, "symmetry": "Bg", "allowed_in": "Raman", "gruneisen_parameter": -1.4, "slope_cm-1_per_GPa": -1.7, "kinetic_energy_and_motion": "Au 93%"}, {"frequency_cm-1": 91, "symmetry": "Bu", "allowed_in": "infrared", "gruneisen_parameter": 0.1, "slope_cm-1_per_GPa": 0.1, "kinetic_energy_and_motion": "Au 45%, Sb 43%"}, {"frequency_cm-1": 110, "symmetry": "Bg", "allowed_in": "Raman", "gruneisen_parameter": 0.2, "slope_cm-1_per_GPa": 0.3, "kinetic_energy_and_motion": "Au 86%"}, {"frequency_cm-1": 145, "symmetry": "Bg", "allowed_in": "Raman", "gruneisen_parameter": -0.2, "slope_cm-1_per_GPa": -0.4, "kinetic_energy_and_motion": "Sb 89%"}, {"frequency_cm-1": 197, "symmetry": "Bu", "allowed_in": "infrared", "gruneisen_parameter": 0.34, "slope_cm-1_per_GPa": 0.9, "kinetic_energy_and_motion": "Sb 37%, O 32%, Au 31%"}, {"frequency_cm-1": 205, "symmetry": "Ag", "allowed_in": "Raman", "gruneisen_parameter": 1.64, "slope_cm-1_per_GPa": 4.6, "kinetic_energy_and_motion": "O 100%"}, {"frequency_cm-1": 242, "symmetry": "Bu", "allowed_in": "infrared", "gruneisen_parameter": 0.62, "slope_cm-1_per_GPa": 2.1, "kinetic_energy_and_motion": "O 90%"}, {"frequency_cm-1": 252, "symmetry": "Bg", "allowed_in": "Raman", "gruneisen_parameter": 0.29, "slope_cm-1_per_GPa": 1.0, "kinetic_energy_and_motion": "O 57%, Sb 40%"}, {"frequency_cm-1": 287, "symmetry": "Ag", "allowed_in": "Raman", "gruneisen_parameter": 1.21, "slope_cm-1_per_GPa": 4.7, "kinetic_energy_and_motion": "O 89%"}, {"frequency_cm-1": 311, "symmetry": "Bg", "allowed_in": "Raman", "gruneisen_parameter": 0.74, "slope_cm-1_per_GPa": 3.1, "kinetic_energy_and_motion": "Sb 55%, O 34%"}, {"frequency_cm-1": 321, "symmetry": "Ag", "allowed_in": "Raman", "gruneisen_parameter": 0.54, "slope_cm-1_per_GPa": 2.4, "kinetic_energy_and_motion": "Sb 84%, O 16%"}, {"frequency_cm-1": 327, "symmetry": "Bu", "allowed_in": "infrared", "gruneisen_parameter": 0.45, "slope_cm-1_per_GPa": 2.0, "kinetic_energy_and_motion": "O 71%, Sb 22%"}, {"frequency_cm-1": 345, "symmetry": "Au", "allowed_in": "infrared", "gruneisen_parameter": 0.55, "slope_cm-1_per_GPa": 2.6, "kinetic_energy_and_motion": "O 87%"}, {"frequency_cm-1": 513, "symmetry": "Ag", "allowed_in": "Raman", "gruneisen_parameter": 1.13, "slope_cm-1_per_GPa": 7.9, "kinetic_energy_and_motion": "O 100%; stretches Sb–O"}, {"frequency_cm-1": 517, "symmetry": "Bg", "allowed_in": "Raman", "gruneisen_parameter": 0.73, "slope_cm-1_per_GPa": 5.1, "kinetic_energy_and_motion": "O 99%; stretches Sb–O"}, {"frequency_cm-1": 527, "symmetry": "Au", "allowed_in": "infrared", "gruneisen_parameter": 1.2, "slope_cm-1_per_GPa": 8.7, "kinetic_energy_and_motion": "O 100%; stretches Au–O and Sb–O"}, {"frequency_cm-1": 538, "symmetry": "Bu", "allowed_in": "infrared", "gruneisen_parameter": 1.06, "slope_cm-1_per_GPa": 7.8, "kinetic_energy_and_motion": "O 91%; stretches Sb–O"}, {"frequency_cm-1": 552, "symmetry": "Au", "allowed_in": "infrared", "gruneisen_parameter": 0.96, "slope_cm-1_per_GPa": 7.2, "kinetic_energy_and_motion": "O 89%; stretches Sb–O"}, {"frequency_cm-1": 562, "symmetry": "Bu", "allowed_in": "infrared", "gruneisen_parameter": 0.9, "slope_cm-1_per_GPa": 6.9, "kinetic_energy_and_motion": "O 96%; stretches Sb–O and Au–O"}, {"frequency_cm-1": 613, "symmetry": "Bu", "allowed_in": "infrared", "gruneisen_parameter": 0.79, "slope_cm-1_per_GPa": 6.6, "kinetic_energy_and_motion": "O 82%, Sb 17%; stretches Sb–O"}, {"frequency_cm-1": 619, "symmetry": "Bg", "allowed_in": "Raman", "gruneisen_parameter": 0.66, "slope_cm-1_per_GPa": 5.6, "kinetic_energy_and_motion": "O 95%; stretches Sb–O"}, {"frequency_cm-1": 651, "symmetry": "Au", "allowed_in": "infrared", "gruneisen_parameter": 0.58, "slope_cm-1_per_GPa": 5.2, "kinetic_energy_and_motion": "O 99%; stretches Sb–O"}, {"frequency_cm-1": 658, "symmetry": "Ag", "allowed_in": "Raman", "gruneisen_parameter": 0.19, "slope_cm-1_per_GPa": 1.7, "kinetic_energy_and_motion": "O 96%; stretches Sb–O"}, {"frequency_cm-1": 701, "symmetry": "Bg", "allowed_in": "Raman", "gruneisen_parameter": 0.62, "slope_cm-1_per_GPa": 6.0, "kinetic_energy_and_motion": "O 97%; stretches Au–O and Sb–O"}, {"frequency_cm-1": 702, "symmetry": "Ag", "allowed_in": "Raman", "gruneisen_parameter": 0.84, "slope_cm-1_per_GPa": 8.1, "kinetic_energy_and_motion": "O 99%; stretches Au–O and Sb–O"}], "bulk_modulus_GPa": 73, "percent_change_of_axes_for_1_percent_of_volume": {"a": 0.32, "b": 0.37, "c": 0.47}}, "ground_state": {"method": "r²SCAN", "program": "dft", "energy_above_hull_meV_per_atom": 40, "magnetic_order": "none"}, "notes_on_the_results": {"notes": ["If it's really a metal, free electrons largely hide the infrared lines.", "A separate calculation of its harmonic spectrum, by frozen waves, found no imaginary mode at its own wavevectors.", "The remaining notes are on the crystal's structure and ground state.", "The ground state's bands, in r²SCAN, touch or overlap only slightly, and that functional can close a real gap."]}, "run_times": {"this_property": ["r²SCAN relaxation in a fixed cell, 7 runs (10 atoms, 567 k-points): from 18 s (3 steps) to 67 s (5 steps) on 16 vCPUs (Intel Xeon), summing to 4.2 min.", "r²SCAN DFPT Γ-point phonons with their ground state, 3 runs (10 atoms, 567 k-points): 22 to 30 min each on 16 vCPUs (Intel Xeon), summing to 78 min.", "Together these used 22 vCPU-hours."]}}